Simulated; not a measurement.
{"material": "amorphous SiO₂/largely crystalline HfO₂ with an oxide layer of 75% Sn and 25% Sr", "family": "dipole layers between amorphous silica and largely crystalline hafnia", "design": {"dopant": "Sr", "codopant": "Sn", "share": 75}, "added_cations_1e14_per_cm2": {"Sn": 5.44, "Sr": 1.81}, "method": "Learned potentials made this structure. NEP89 quenched the two films, and PET-MAD relaxed them, and then, with every mass set to 25 u, melted the middle of the stack at 5000 K, held it at 3200 K for 4.5 ps, cooled it to 1400 K in 9 ps and then to 100 K, and relaxed it. r²SCAN at 500 eV (PAW, Γ point, dipole correction) then relaxed it for up to 12 steps, towards 0.12 eV/Å. Atoms tagged 0 stayed where the potentials put them, and those tagged 2 moved as one body. The undoped stacks' and crystalline oxides' values were calculated beforehand in the DFT code, with the same PAW files. A threshold shift is the vacuum step of a blank, which is the same stack with a layer of HfO₂, less this stack's.", "check_against_measurements": "This method missed its check: for six elements, differences between mean shifts were 0.32 V off, where 0.25 was allowed and predicting no change gives 0.44. That supports a large change's direction, and not its size. The other quantities are unchecked. No measured shift was compared for Sn. Measured with Sr alone, in other stacks: the most negative of five caps of unknown dose (Kirsch et al., Applied Physics Letters, 2008), whose shifts were 0.25 to 0.6 V in size (Sivasubramani et al., VLSI Symposium 2007).", "limits": "There is no silicon channel, gate metal or fixed charge, and the layer was put at the interface by hand. The potentials have no explicit long-range electrostatics. PET-MAD's energies favour large dipoles more than r²SCAN's do, so it probably exaggerates differences between layers. The slab's free faces can set its gap. The melt's height is fixed by an assumed volume for each oxide, which the added thickness mostly repeats.", "note": "This is one small glass. Its step scatters from glass to glass by 0.6 to 1.2 V, depending on the layer, so only the mean of many is a prediction. A state's shares are as the DFT code divides it among the atoms, and another division would give other shares.", "zero_of_the_shifts": "The blank only adds HfO₂ to HfO₂, which should shift nothing, yet its vacuum step lies 0.26 ± 0.05 V from that of the stack with no layer, for an unknown cause. So the zero of these shifts is unsure by about that much, and those from the blank were mostly more negative than the measured ones.", "threshold_shift_of_all_cells_V": {"mean": -0.288, "standard_error": 0.073, "cells": 123, "mean_from_the_stack_with_no_layer": -0.022}, "r2SCAN": {"vacuum_step_hafnia_less_silica_eV": -0.872, "slab_gap_eV": 2.773, "highest_filled_state_shares": {"Si": 0.0, "O": 0.95, "Hf": 0.05, "Sn": 0.0, "Sr": 0.0}, "lowest_empty_state_shares": {"Si": 0.01, "O": 0.58, "Hf": 0.07, "Sn": 0.33, "Sr": 0.01}, "threshold_shift_V": -0.656, "largest_force_left_eV_per_angstrom": 0.056, "dopants": {"Sn": {"effective_coordination_number": 5.06, "oxygen_bond_angstrom": 2.041, "share_of_its_oxygens_on_Si": 0.35, "share_of_its_oxygens_on_Hf": 0.54}, "Sr": {"effective_coordination_number": 6.11, "oxygen_bond_angstrom": 2.637, "share_of_its_oxygens_on_Si": 0.6, "share_of_its_oxygens_on_Hf": 0.33}}, "Si_O_Si_bridges": 41, "oxygens_on_one_Si": 14, "O_O_bonds": 0}, "structure_from_the_learned_potentials": {"cell_angstrom": [10.5, 10.5, 29.0], "elements": "Si O O O O O O O O O Si O Si O O Si Si Si O O O O Si O O O O O Si O O Si O O O Si Si O O O O O O O O Si O Si O O Si Si Si O Si Si Si Si O O Si O O Si O O O Si O O Si O O O Hf Hf Hf O O Hf Hf O O O O Hf O O O Hf O O Hf O O O Hf O O Hf Hf Hf O Hf O O O O Hf O Hf O O O Hf Hf O O O O Hf O Hf O Hf O O O O Hf O O O O O O O Hf O O O O Hf Hf O O O Sn O O Sn O O O O Sr Sn Sr Sn O O Sn O O O Sn", "tags": "1011111110001011000010010010010011111100010010001011111110001100110001112112111111112222111212121212212112212222211121222121221212221121112112221111111111111111111111", "positions_angstrom": [[7.568, 3.981, 12.806], [1.604, 3.578, 8.558], [9.052, 1.536, 9.635], [1.99, 2.228, 10.877], [7.532, 5.457, 12.12], [8.073, 9.628, 9.678], [7.576, 10.434, 12.204], [7.91, 2.968, 11.582], [5.599, 9.488, 10.549], [5.848, 6.997, 8.921], [1.526, 3.075, 7.025], [8.261, 9.441, 5.294], [9.274, 2.28, 11.041], [1.726, 1.472, 6.96], [9.827, 6.619, 11.689], [0.434, 7.768, 11.284], [8.939, 3.014, 5.94], [4.393, 4.19, 6.967], [9.164, 0.213, 7.417], [5.529, 4.785, 5.908], [4.28, 1.166, 10.485], [5.599, 0.946, 6.122], [9.341, 0.075, 5.799], [10.218, 9.156, 11.567], [7.541, 5.536, 7.478], [2.897, 3.779, 6.361], [3.766, 2.878, 12.641], [0.413, 10.182, 5.537], [8.28, 0.438, 8.737], [1.773, 7.254, 12.079], [4.138, 5.215, 8.2], [7.196, 8.347, 5.926], [10.327, 3.514, 10.688], [7.356, 7.927, 11.627], [2.959, 9.455, 10.013], [2.124, 10.339, 13.958], [2.123, 8.553, 8.944], [6.205, 3.703, 13.583], [1.435, 9.415, 7.777], [3.192, 10.084, 5.889], [8.231, 4.339, 5.236], [9.959, 1.444, 12.252], [5.116, 2.912, 7.663], [6.744, 0.899, 8.452], [8.314, 6.538, 9.674], [7.1, 5.345, 5.918], [7.702, 2.66, 6.964], [7.386, 6.855, 8.422], [3.22, 7.597, 8.196], [7.171, 6.848, 5.238], [1.386, 3.557, 10.178], [4.286, 6.619, 8.93], [3.307, 1.675, 11.696], [8.773, 3.851, 13.929], [4.383, 10.212, 9.759], [8.259, 6.624, 11.289], [7.16, 9.428, 11.014], [1.708, 10.411, 6.521], [7.702, 8.119, 7.455], [9.097, 1.572, 5.148], [2.836, 6.117, 11.614], [1.857, 1.255, 14.79], [4.488, 10.1, 8.118], [6.295, 1.896, 7.261], [0.951, 7.742, 9.717], [0.646, 9.693, 13.945], [5.653, 8.899, 5.944], [4.717, 10.113, 6.509], [10.487, 3.394, 6.451], [2.014, 4.821, 11.012], [0.024, 5.903, 19.119], [3.852, 6.594, 10.468], [4.787, 5.997, 23.852], [9.51, 7.171, 18.777], [2.154, 8.002, 16.253], [6.226, 9.5, 22.325], [10.361, 2.905, 18.741], [3.974, 3.796, 17.363], [4.268, 1.09, 18.414], [7.949, 0.728, 19.798], [10.387, 9.158, 18.418], [6.199, 4.528, 18.163], [6.404, 2.461, 19.945], [6.868, 6.008, 20.246], [2.345, 5.999, 23.8], [0.975, 2.5, 22.32], [10.038, 9.499, 23.851], [5.111, 0.75, 22.034], [1.43, 7.767, 18.203], [2.147, 4.126, 16.713], [2.78, 6.023, 16.67], [10.36, 7.75, 22.037], [5.255, 9.485, 18.125], [5.112, 7.748, 22.038], [3.783, 5.896, 12.894], [10.361, 4.25, 22.036], [7.711, 0.207, 16.304], [2.345, 2.5, 23.793], [8.828, 9.014, 16.965], [8.891, 4.248, 23.429], [6.228, 2.499, 22.33], [7.608, 4.185, 19.68], [10.038, 5.999, 23.851], [4.803, 5.997, 17.406], [3.016, 9.168, 14.693], [5.111, 4.248, 22.037], [2.387, 0.747, 21.838], [9.531, 4.833, 19.787], [0.976, 6.0, 22.325], [2.345, 9.503, 23.798], [3.639, 4.247, 23.426], [7.596, 2.502, 23.808], [7.639, 4.245, 21.844], [6.385, 9.466, 20.125], [2.721, 7.637, 19.759], [7.593, 7.795, 19.687], [7.639, 0.754, 21.845], [1.599, 2.03, 17.748], [7.638, 7.749, 21.844], [4.786, 9.498, 23.849], [3.639, 0.747, 23.423], [6.84, 0.523, 18.127], [6.225, 5.998, 22.327], [8.984, 2.378, 20.118], [3.64, 7.748, 23.427], [7.596, 9.502, 23.798], [1.143, 9.82, 16.883], [2.389, 4.251, 21.839], [3.635, 9.431, 19.439], [8.89, 7.748, 23.428], [10.039, 2.498, 23.849], [10.36, 0.748, 22.034], [1.141, 9.813, 19.955], [3.987, 6.337, 19.24], [4.786, 2.496, 23.852], [5.139, 5.702, 15.376], [1.243, 2.324, 20.185], [2.478, 0.819, 19.553], [7.596, 6.0, 23.8], [9.223, 0.798, 15.032], [6.328, 7.69, 18.142], [2.388, 7.749, 21.843], [0.976, 9.499, 22.324], [8.891, 0.749, 23.428], [0.701, 4.834, 18.055], [10.499, 3.162, 16.042], [1.134, 6.284, 20.228], [9.096, 7.511, 15.594], [8.263, 8.742, 14.295], [8.93, 9.469, 19.819], [5.552, 2.584, 17.914], [6.927, 2.319, 16.247], [6.005, 9.816, 16.078], [2.597, 4.007, 14.809], [0.492, 7.148, 15.546], [0.767, 3.222, 13.419], [9.383, 10.152, 13.117], [5.331, 8.098, 14.43], [0.447, 1.099, 16.208], [8.567, 3.55, 17.895], [8.187, 5.829, 16.002], [4.39, 4.361, 13.973], [4.115, 8.126, 17.004], [2.855, 0.365, 12.591], [9.647, 0.887, 17.945], [8.429, 3.827, 15.932]]}, "structure_after_r2SCAN": {"cell_angstrom": [10.5, 10.5, 29.0], "elements": "Si O O O O O O O O O Si O Si O O Si Si Si O O O O Si O O O O O Si O O Si O O O Si Si O O O O O O O O Si O Si O O Si Si Si O Si Si Si Si O O Si O O Si O O O Si O O Si O O O Hf Hf Hf O O Hf Hf O O O O Hf O O O Hf O O Hf O O O Hf O O Hf Hf Hf O Hf O O O O Hf O Hf O O O Hf Hf O O O O Hf O Hf O Hf O O O O Hf O O O O O O O Hf O O O O Hf Hf O O O Sn O O Sn O O O O Sr Sn Sr Sn O O Sn O O O Sn", "tags": "1011111110001011000010010010010011111100010010001011111110001100110001112112111111112222111212121212212112212222211121222121221212221121112112221111111111111111111111", "positions_angstrom": [[7.7, 3.984, 12.749], [1.604, 3.578, 8.558], [9.08, 1.554, 9.581], [2.066, 2.304, 10.9], [7.572, 5.482, 12.121], [8.071, 9.632, 9.675], [7.669, 10.446, 12.208], [7.961, 3.005, 11.485], [5.609, 9.549, 10.605], [5.848, 6.997, 8.921], [1.526, 3.075, 7.025], [8.261, 9.441, 5.294], [9.331, 2.323, 10.962], [1.726, 1.472, 6.96], [9.849, 6.672, 11.683], [0.478, 7.777, 11.219], [8.939, 3.014, 5.94], [4.393, 4.19, 6.967], [9.164, 0.213, 7.417], [5.529, 4.785, 5.908], [4.328, 1.247, 10.281], [5.599, 0.946, 6.122], [9.341, 0.075, 5.799], [10.26, 9.182, 11.399], [7.541, 5.536, 7.478], [2.897, 3.779, 6.361], [4.046, 2.996, 12.412], [0.413, 10.182, 5.537], [8.28, 0.438, 8.737], [1.801, 7.297, 12.057], [4.138, 5.215, 8.2], [7.196, 8.347, 5.926], [10.373, 3.559, 10.635], [7.35, 7.949, 11.64], [2.986, 9.447, 10.003], [2.378, 10.35, 13.765], [2.162, 8.55, 8.915], [6.397, 3.648, 13.6], [1.435, 9.415, 7.777], [3.192, 10.084, 5.889], [8.231, 4.339, 5.236], [10.049, 1.483, 12.138], [5.116, 2.912, 7.663], [6.744, 0.899, 8.452], [8.323, 6.571, 9.675], [7.1, 5.345, 5.918], [7.702, 2.66, 6.964], [7.386, 6.855, 8.422], [3.256, 7.622, 8.129], [7.171, 6.848, 5.238], [1.434, 3.603, 10.167], [4.289, 6.635, 8.888], [3.481, 1.776, 11.567], [8.98, 3.849, 13.775], [4.404, 10.224, 9.742], [8.28, 6.661, 11.288], [7.184, 9.466, 11.027], [1.708, 10.411, 6.521], [7.702, 8.119, 7.455], [9.097, 1.572, 5.148], [2.868, 6.17, 11.588], [2.124, 1.252, 14.61], [4.488, 10.1, 8.118], [6.295, 1.896, 7.261], [1.017, 7.682, 9.668], [0.905, 9.718, 13.669], [5.653, 8.899, 5.944], [4.717, 10.113, 6.509], [10.487, 3.394, 6.451], [2.035, 4.873, 11.006], [0.375, 5.923, 18.898], [3.839, 6.652, 10.416], [5.182, 6.017, 23.616], [9.869, 7.19, 18.542], [2.48, 7.984, 16.034], [6.621, 9.52, 22.09], [10.726, 2.919, 18.572], [4.349, 3.812, 17.114], [4.648, 1.119, 18.197], [8.342, 0.749, 19.562], [10.746, 9.177, 18.229], [6.564, 4.564, 17.911], [6.781, 2.467, 19.678], [7.224, 6.04, 20.004], [2.74, 6.019, 23.565], [1.37, 2.519, 22.084], [10.433, 9.518, 23.616], [5.506, 0.77, 21.798], [1.783, 7.784, 17.982], [2.491, 4.12, 16.536], [3.11, 6.02, 16.464], [10.755, 7.769, 21.802], [5.591, 9.5, 17.89], [5.507, 7.768, 21.803], [3.861, 5.961, 12.831], [10.756, 4.27, 21.8], [7.981, 0.175, 16.053], [2.74, 2.519, 23.558], [9.144, 9.042, 16.802], [9.287, 4.267, 23.193], [6.624, 2.518, 22.095], [7.966, 4.222, 19.46], [10.433, 6.018, 23.616], [5.16, 6.042, 17.177], [3.275, 9.174, 14.471], [5.506, 4.267, 21.802], [2.782, 0.766, 21.603], [9.878, 4.872, 19.585], [1.372, 6.019, 22.09], [2.74, 9.522, 23.563], [4.034, 4.266, 23.191], [7.991, 2.521, 23.572], [8.034, 4.264, 21.609], [6.746, 9.473, 19.897], [3.08, 7.649, 19.528], [7.943, 7.825, 19.449], [8.034, 0.774, 21.609], [1.967, 2.055, 17.532], [8.033, 7.768, 21.608], [5.181, 9.518, 23.614], [4.034, 0.767, 23.188], [7.229, 0.457, 17.9], [6.621, 6.017, 22.092], [9.353, 2.41, 19.939], [4.035, 7.767, 23.192], [7.991, 9.522, 23.563], [1.452, 9.816, 16.655], [2.784, 4.27, 21.604], [3.988, 9.447, 19.196], [9.286, 7.768, 23.192], [10.435, 2.517, 23.613], [10.755, 0.768, 21.798], [1.52, 9.831, 19.741], [4.334, 6.343, 19.007], [5.182, 2.516, 23.617], [5.432, 5.798, 15.134], [1.634, 2.35, 19.965], [2.857, 0.835, 19.337], [7.991, 6.02, 23.565], [9.532, 0.822, 14.862], [6.674, 7.709, 17.892], [2.784, 7.768, 21.608], [1.371, 9.519, 22.088], [9.287, 0.768, 23.193], [1.035, 4.845, 17.841], [10.791, 3.166, 15.848], [1.496, 6.302, 19.992], [9.4, 7.527, 15.453], [8.527, 8.791, 14.206], [9.295, 9.48, 19.627], [5.909, 2.622, 17.692], [7.256, 2.303, 16.076], [6.253, 9.849, 15.83], [2.847, 3.984, 14.629], [0.787, 7.157, 15.339], [0.953, 3.228, 13.301], [9.579, 10.192, 12.991], [5.628, 8.173, 14.144], [0.754, 1.117, 16.044], [8.917, 3.539, 17.712], [8.516, 5.828, 15.824], [4.609, 4.428, 13.818], [4.435, 8.143, 16.776], [3.141, 0.434, 12.443], [10.041, 0.903, 17.815], [8.731, 3.827, 15.778]]}, "run_times": ["melt and quench of 2 cells with the learned potential PET-MAD, 64 runs (166 atoms): 2,169 to 5,450 s each on 4 vCPUs (AMD EPYC, Intel Xeon).", "r²SCAN relaxation, 127 runs (166 atoms): 110 to 1,096 s each on 16 vCPUs (AMD EPYC, Intel Xeon).", "HSE06 single point, 4 runs (166 atoms): 696 to 1,161 s each on 16 vCPUs (Intel Xeon)."]}